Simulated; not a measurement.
{"formula": "K5NaO2Se", "space_group": "P4/mmm", "property": "effective masses", "method": {"name": "r²SCAN+rVV10 without spin–orbit coupling or phonons, as the bare bands' conductivity masses, averaged over each edge's carriers at 300 K", "program": "The DFT code and BoltzTraP2 26.3.1"}, "notes": ["A carrier's mass is the harmonic mean over directions.", "The distance to the next band is the least at one k-point, among the states within 0.1 eV of the edge.", "Values are capped at 50 mₑ. A heavier mass is only rough, and the interpolation's noise can make it far too light."], "caution": "Some of these results are doubtful; see the notes after them.", "structure": {"cell": {"a": 5.143, "c": 9.866}, "sites": [["K", "1a", 0, 0, 0], ["K", "4i", 0, 0.5, 0.2253], ["Na", "1b", 0, 0, 0.5], ["O", "2g", 0, 0, 0.2807], ["Se", "1c", 0.5, 0.5, 0]], "relaxed_in": "r²SCAN+rVV10", "starting_structure": "a calculated one from the Alexandria database"}, "values": {"electron_mass_mₑ": 0.54, "electron_masses_by_direction_mₑ": {"in the ab plane": 0.56, "along c": 0.5}, "electron_density_of_states_mass_mₑ": 0.51, "effective_density_of_conduction_states_at_300_K_per_cm3": 9.1e+18, "conduction_bottom_at": "Γ", "distance_to_the_next_conduction_band_eV": 2.41, "hole_mass_mₑ": 4.6, "hole_masses_by_direction_mₑ": {"in the ab plane": 3.1, "along c": "over 50"}, "hole_density_of_states_mass_mₑ": 12, "effective_density_of_valence_states_at_300_K_per_cm3": 9.8e+20, "valence_top_at": "Z", "distance_to_the_next_valence_band_eV": 0.0}, "ground_state": {"method": "r²SCAN+rVV10", "program": "dft", "energy_above_hull_meV_per_atom": 50, "magnetic_order": "none"}, "notes_on_the_results": {"notes": ["The valence band comes within 0.02 eV of its top at Γ too.", "Holes, whose edge lies at Z: 3.11 mₑ in the ab plane and 120 along c, with a harmonic mean of 4.60. Their band comes within 0.02 eV of that edge at Γ, where the gap counts as direct. Their density-of-states mass, with all bands and valleys, is 11.5 mₑ. Two bands meet at the edge, to within 5 meV.", "The gap of these bands, 1.04 eV, is well under HSE06's with spin–orbit coupling, 1.97, so their edges may be other states than the real ones, or have other shapes.", "The remaining notes are on the crystal's structure and ground state.", "At its size, the gap in r²SCAN+rVV10 is typically 20 to 40% too narrow, by our tests, and can be under half the real one."], "on_the_method": {"known_error": "We have no test on bands as narrow as its holes', whose masses depend strongly on the functional, and whose real carriers often hop as small polarons."}}, "run_times": {"this_property": ["r²SCAN+rVV10 single point with band energies, 3 runs (9 atoms, 75 k-points): from 9 s (bands at 1 k-point) to 19 s (bands at 3 k-points) on 4 vCPUs (Intel Xeon), summing to 40 s.", "r²SCAN+rVV10 single point with band energies, 4 runs (9 atoms, 75 k-points): from 7 s (bands at 183 k-points) to 16 s (bands at 320 k-points) on 16 vCPUs (Intel Xeon), summing to 43 s.", "BoltzTraP2, band interpolation and Boltzmann transport (9 atoms, 6 bands, 343 irreducible k-points): 8 s on 4 vCPUs (AMD EPYC).", "Together these used 15 vCPU-minutes."]}}